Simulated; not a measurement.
{"formula": "Ti2Fe4GaAl", "space_group": "P4/mmm", "property": "magnetic moments under pressure", "method": {"name": "r²SCAN, from cells of slightly less and more volume with the shape and atoms relaxed, at 0 K", "program": "dft", "known_error": "In our tests of r²SCAN on three strongly magnetic metals, the net moment's fall with pressure was within 12% of the measured one in two of them, but three times too small in YFe₂, and in 29 crystals whose d ln m/d ln V was 1 or more, another meta-GGA found no magnetic order in half, and typically differed by a factor of two in the rest."}, "notes": ["The remaining notes are on the crystal's structure and ground state.", "r²SCAN puts the magnetic metals Cr, Fe and Co too low in energy beside many of their compounds, so one that has been made can seem unstable, most of all where that element is among its competing phases.", "r²SCAN can give a metal moments that are too large, or that the real one lacks, and can choose the wrong order."], "caution": "Some of these results are doubtful; see the notes after them.", "structure": {"cell": {"a": 4.137, "c": 5.778}, "sites": [["Ti", "1a", 0, 0, 0], ["Ti", "1d", 0.5, 0.5, 0.5], ["Fe", "4i", 0, 0.5, 0.2487], ["Ga", "1b", 0, 0, 0.5], ["Al", "1c", 0.5, 0.5, 0]], "relaxed_in": "r²SCAN", "starting_structure": "a calculated one from the Open Quantum Materials Database"}, "values": {"log_moment_slope_with_log_volume": 3.57, "hydrostatic_bulk_modulus_GPa": 150}, "ground_state": {"method": "r²SCAN", "program": "dft", "energy_above_hull_meV_per_atom": 88, "magnetic_order": "ferromagnetic"}, "notes_on_the_results": {"notes": ["With 2% less and more volume (steps of 0.02 in ln V), and the shape and atoms relaxed, in the same magnetic order, the pressure changes by +3.12 and −2.89 GPa, which is a bulk modulus of 150 GPa. Each 1% of volume changes a by 0.36% and c by 0.28%.", "The integral of the spin density's size, which is 0.70 μB per atom, changes by −7.42% when squeezed and by +6.87% when stretched, so d ln m/d ln V is 3.57. The net moment changes by −0.089 and +0.038 μB per formula unit.", "Its elastic constants didn't settle whether the structure is mechanically stable, and these results are for it with its symmetry kept.", "The remaining notes are on the crystal's structure and ground state.", "In its magnetic order, a distortion shifts atoms by up to 0.07 Å, which is averaged out in the structure that is given."]}, "run_times": {"this_property": ["r²SCAN relaxation in a fixed cell, 8 runs (16 atoms, 432 k-points, spin-polarised): from 51 s (2 steps) to 81 s (5 steps) on 16 vCPUs (AMD EPYC), summing to 8.7 min."]}}